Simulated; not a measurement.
{"material": "amorphous Si₄₀B₃₇C₂₃ at 2.239 g/cm³", "family": "covalent amorphous films", "design": {"base": "Si", "second": "C", "second_percent": 23, "third": "B", "third_percent": 37, "fourth": null, "fourth_percent": 0, "packing": 90}, "nominal_atomic_percent": {"B": 37.0, "C": 23.0, "Si": 40.0}, "method": "One cell of this glass, which learned potentials quenched from the melt and DFT then relaxed. One cell's values scatter about the glass's. Springs hindered gas molecules from forming while it was hot, and where there is Si they also hinder any O from bonding to C or H. The density is an input. So fast a quench leaves far more dangling bonds than a real film has, and the composition may really crystallise or unmix. VASP then calculated the cells in r²SCAN+rVV10 at one k-point, without spin. A cell counts as relaxed if no force is over 0.15 eV/Å. A learned potential proposes how the ions follow a strain or a field, and directions in which it slides are pinned. That can leave one cell's modulus a fifth too high. The moduli are Voigt's averages, an upper bound. Neighbours are counted within 0.4 Å of the sum of their covalent radii but not across four-membered rings, and their means are over the atoms other than hydrogen. The mean bond length averages each kind of bond's median, and leaves out bonds to hydrogen. The formation energy is from the elements' crystals and molecules, whose runs had their own cutoff and k-meshes, with no correction. The electrons' responses are plain r²SCAN's. The spectrum is of independent electrons on a finer mesh, with the empty bands raised by HSE06's shift. The index is at 633 nm, from ε∞ in a finite field, with that spectrum's dispersion. A defect's absorption can pull a cell's index below √ε∞.", "check_against_measurements": {"summary": "Against measurements on deposited films, at their measured densities, this method's mean error, and its root-mean-square error in a change, were: Young's modulus 15% high and 31% (9 cases, and 4 with no value); index 31% high and 76% (10 cases, and 7 with no value); dielectric constant κ 4% low and 23% (13 cases, and 1 with no value). Over amorphous materials of all sorts, they were 1% high and 2% for 50 bond lengths, and 1% high and 13% for 53 coordination numbers. The index did no better than predicting no change. No formation energy or thermal conductivity was compared.", "properties": {"Young's modulus": {"bar": "missed, with an error in a change of 31%, against a bar of 22% and 143% for predicting no change", "least_change_taken_as_resolved": "37%"}, "dielectric constant κ": {"bar": "missed, with an error in a change of 23%, against a bar of 15% and 40% for predicting no change", "least_change_taken_as_resolved": "27%"}, "mean bond length": {"bar": "missed, with an error in a change of 2.7% among films, against a bar of 2% and 22% for predicting no change", "least_change_taken_as_resolved": "4%"}, "mean coordination number": {"bar": "missed, with an error in a change of 13% (15% among films), against a bar of 10% and 69% for predicting no change", "least_change_taken_as_resolved": "17%"}}, "failed": {"refractive index": "an error in a change of 76%, against a bar of 3.5% and 18% for predicting no change"}}, "atoms_in_the_cell": {"B": 38, "C": 23, "Si": 41}, "density_g_per_cm3": 2.239, "youngs_modulus_gpa": 176.185, "mean_coordination": 4.255, "mean_bond_length_angstrom": 1.942, "formation_energy_ev_per_atom": 0.306, "pressure_gpa": -8.772, "bulk_modulus_gpa": 88.984, "shear_modulus_gpa": 75.293, "failures": [], "structure_from_the_learned_potential": {"cubic_cell_side_angstrom": 11.089, "positions_angstrom": {"B": [[6.261, 6.384, 10.563], [7.496, 2.977, 3.659], [7.906, 9.857, 3.126], [6.604, 6.646, 6.482], [6.938, 9.841, 1.67], [8.166, 1.583, 3.498], [5.82, 9.313, 6.878], [6.232, 4.511, 8.394], [2.756, 4.451, 3.752], [6.984, 5.491, 5.335], [6.467, 5.673, 1.075], [5.861, 6.114, 7.862], [6.929, 8.303, 0.93], [5.612, 7.952, 3.467], [8.157, 8.401, 2.186], [4.693, 6.578, 3.74], [3.107, 6.131, 3.314], [4.845, 1.161, 3.273], [8.342, 6.945, 7.077], [8.943, 0.175, 3.135], [6.758, 4.398, 3.937], [7.271, 5.238, 7.173], [5.482, 10.824, 4.371], [4.942, 1.229, 4.964], [1.808, 3.158, 3.891], [7.608, 7.271, 5.25], [3.633, 1.191, 2.092], [5.468, 5.181, 4.356], [9.086, 5.324, 7.226], [7.33, 8.456, 6.624], [5.504, 8.698, 1.927], [7.3, 8.242, 3.803], [3.813, 5.359, 4.742], [5.347, 0.008, 6.02], [6.243, 1.844, 3.706], [6.155, 9.641, 3.377], [6.036, 5.555, 2.697], [6.699, 7.282, 2.266]], "C": [[1.46, 8.567, 10.909], [7.873, 10.765, 9.722], [3.805, 7.898, 9.047], [5.581, 5.644, 9.312], [3.185, 6.038, 0.285], [10.472, 10.759, 8.083], [2.288, 10.52, 8.93], [4.148, 8.828, 1.077], [4.923, 10.703, 10.405], [9.801, 8.779, 10.043], [0.938, 2.216, 8.561], [0.712, 7.74, 7.885], [1.976, 7.102, 2.759], [6.627, 7.929, 10.511], [11.039, 0.59, 11.065], [1.801, 0.81, 6.143], [2.521, 5.125, 8.315], [3.962, 2.011, 8.18], [0.202, 5.831, 10.45], [8.453, 8.37, 7.728], [10.217, 4.68, 8.133], [2.206, 3.235, 10.801], [5.555, 10.695, 7.522]], "Si": [[1.149, 10.882, 4.594], [10.504, 1.034, 1.858], [9.81, 10.708, 9.924], [4.891, 8.78, 10.393], [4.219, 5.121, 1.608], [1.712, 1.397, 2.858], [5.796, 2.554, 8.63], [0.681, 2.333, 5.376], [10.03, 0.653, 4.821], [1.601, 10.508, 10.821], [10.235, 8.845, 8.172], [7.845, 4.12, 0.401], [3.699, 10.697, 0.811], [1.109, 0.443, 7.902], [0.882, 8.236, 3.862], [10.904, 7.689, 11.077], [3.565, 1.458, 6.369], [1.631, 4.972, 0.322], [3.074, 5.913, 6.541], [9.084, 3.208, 2.224], [1.171, 5.325, 2.629], [6.645, 0.091, 0.047], [10.009, 4.392, 10.096], [10.702, 2.94, 7.456], [9.328, 0.853, 7.094], [3.794, 2.812, 0.883], [0.676, 5.857, 8.593], [4.132, 0.136, 8.806], [10.023, 7.658, 2.232], [2.536, 3.186, 8.87], [7.141, 0.582, 8.176], [2.674, 7.715, 1.057], [9.018, 5.695, 5.244], [0.484, 2.353, 10.379], [3.735, 6.067, 9.561], [9.969, 5.368, 3.074], [7.985, 8.801, 9.53], [4.547, 7.74, 7.285], [1.304, 7.369, 6.121], [2.079, 8.631, 9.074], [6.128, 2.457, 10.976]]}}, "structure_relaxed_by_dft": {"cubic_cell_side_angstrom": 11.089, "positions_angstrom": {"B": [[6.252, 6.417, 10.56], [7.791, 3.163, 3.595], [7.74, 9.781, 3.271], [6.56, 6.539, 6.42], [6.931, 9.835, 1.72], [7.876, 1.615, 3.381], [5.738, 9.325, 6.718], [6.285, 4.491, 8.477], [2.579, 4.465, 3.769], [7.051, 5.389, 5.321], [6.512, 5.693, 1.059], [6.021, 6.146, 7.907], [6.932, 8.31, 0.941], [5.575, 7.83, 3.427], [8.157, 8.434, 2.196], [4.668, 6.457, 3.596], [3.038, 6.11, 3.297], [4.925, 1.47, 3.416], [8.29, 6.943, 7.005], [8.525, 0.133, 3.574], [6.701, 4.298, 3.883], [7.321, 5.199, 7.191], [5.408, 10.507, 4.612], [4.886, 0.971, 5.007], [1.769, 3.098, 4.005], [7.684, 7.123, 5.224], [3.813, 1.257, 2.108], [5.377, 5.05, 4.347], [9.057, 5.227, 7.222], [7.295, 8.511, 6.6], [5.47, 8.619, 1.913], [7.258, 8.147, 3.839], [3.731, 5.318, 4.718], [5.208, 10.967, 6.142], [6.315, 2.476, 3.584], [6.032, 9.499, 3.465], [6.027, 5.525, 2.707], [6.687, 7.212, 2.208]], "C": [[1.465, 8.572, 10.876], [7.872, 10.789, 9.744], [3.816, 7.906, 8.988], [5.571, 5.646, 9.268], [3.211, 6.067, 0.23], [10.47, 10.744, 8.123], [2.305, 10.519, 8.946], [4.148, 8.826, 1.057], [4.927, 10.73, 10.459], [9.765, 8.781, 10.06], [0.946, 2.204, 8.542], [0.656, 7.736, 7.885], [1.993, 7.152, 2.704], [6.612, 7.951, 10.494], [0.012, 0.609, 0.001], [1.766, 0.779, 6.138], [2.5, 5.135, 8.256], [3.974, 2.002, 8.192], [0.201, 5.834, 10.429], [8.409, 8.367, 7.693], [10.189, 4.627, 8.15], [2.264, 3.263, 10.756], [5.532, 10.621, 7.641]], "Si": [[1.208, 10.795, 4.548], [10.908, 1.409, 1.754], [9.802, 10.716, 9.96], [4.875, 8.808, 10.366], [4.294, 5.156, 1.503], [1.945, 1.405, 2.898], [5.827, 2.522, 8.629], [0.604, 2.283, 5.411], [10.106, 0.515, 4.788], [1.649, 10.509, 10.839], [10.211, 8.833, 8.199], [7.889, 4.154, 0.402], [3.749, 10.72, 0.876], [1.105, 0.422, 7.92], [0.909, 8.304, 3.793], [10.907, 7.69, 11.06], [3.577, 1.344, 6.409], [1.658, 4.993, 0.265], [2.885, 5.981, 6.453], [9.271, 3.354, 2.202], [1.176, 5.403, 2.525], [6.653, 0.088, 0.092], [10.021, 4.385, 10.107], [10.675, 2.9, 7.461], [9.324, 0.8, 7.096], [3.849, 2.863, 0.838], [0.647, 5.854, 8.568], [4.139, 0.115, 8.86], [10.058, 7.763, 2.218], [2.555, 3.198, 8.816], [7.117, 0.544, 8.169], [2.682, 7.733, 1.01], [9.638, 6.092, 5.462], [0.537, 2.394, 10.359], [3.712, 6.091, 9.503], [10.044, 5.487, 3.165], [7.961, 8.842, 9.537], [4.456, 7.757, 7.185], [0.768, 7.165, 6.0], [2.064, 8.626, 9.028], [6.156, 2.466, 10.991]]}}, "run_times": ["melt and quenches on learned NEPs in LAMMPS, and an anneal on PET-MAD-S 1.6, 6 runs (97 to 102 atoms): 2,373 to 4,286 s each on 4 vCPUs (AMD EPYC, Intel Xeon).", "r²SCAN+rVV10 relaxation in VASP, 6 runs (97 to 102 atoms): 365 to 1,028 s each on 16 vCPUs (AMD EPYC, Intel Xeon).", "r²SCAN response to a field in VASP, with no result, 3 runs: 54 to 5,569 s each on 16 vCPUs (AMD EPYC, Intel Xeon).", "r²SCAN+rVV10 elastic constants in VASP, 6 runs (97 to 102 atoms): 643 to 1,664 s each on 16 vCPUs (AMD EPYC, Intel Xeon).", "HSE06 levels in VASP, 4 runs (97 to 102 atoms): 66 to 119 s each on 16 vCPUs (AMD EPYC, Intel Xeon).", "r²SCAN optical spectrum in VASP, 4 runs (97 to 102 atoms): 328 to 395 s each on 16 vCPUs (AMD EPYC).", "r²SCAN response to a field in VASP (98 atoms): 1,397 s on 16 vCPUs (Intel Xeon).", "a step, with no result: 315 s on 16 vCPUs (AMD EPYC)."]}